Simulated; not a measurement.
{"formula": "K2MgSnBr6", "space_group": "P2_1/c", "property": "electric field gradients and quadrupole couplings", "method": {"name": "r²SCAN+rVV10", "program": "dft", "known_error": "In our tests on 74 crystals, 83 quadrupole couplings of various elements lay typically 10% from the measured ones, and within 25% four times in five, though small ones can be far off."}, "notes": ["The gradients are for atoms at rest. Vzz is the tensor's principal value of largest size. A coupling is the size of eQVzz/h, for the isotope's tabulated quadrupole moment Q (Stone, IAEA, INDC(NDS)-0833, 2021). A site's number counts its element's sites in the structure's order.", "Spin–orbit coupling is left out, which can move the gradients at and beside Sn. In our tests it moved some heavy elements' by next to nothing, and Bi's in Bi₂Se₃ by over half.", "The remaining notes are on the crystal's structure and ground state.", "The gap of a halide in r²SCAN+rVV10 is typically 25 to 35% too narrow, by our tests."], "caution": "Some of these results are doubtful; see the notes after them.", "structure": {"cell": {"a": 7.353, "b": 7.877, "c": 13.01, "beta": 124.43}, "sites": [["K", "4e", 0.2147, 0.0881, 0.7475], ["Mg", "2a", 0, 0, 0], ["Sn", "2d", 0.5, 0, 0.5], ["Br", "4e", 0.1183, 0.2054, 0.4468], ["Br", "4e", 0.2507, 0.6788, 0.4483], ["Br", "4e", 0.3452, 0.0225, 0.2364]], "relaxed_in": "r²SCAN+rVV10", "starting_structure": "a calculated one from the Alexandria database"}, "values": {"sites": {"K": {"Vzz_1e21_V_per_m2": -0.76, "asymmetry": 0.33, "isotope": "39K", "quadrupole_coupling_size_MHz": 1.11, "highest_NQR_line_MHz": 0.564}, "Mg": {"Vzz_1e21_V_per_m2": 0.197, "asymmetry": 0.88, "isotope": "25Mg", "quadrupole_coupling_size_MHz": 0.946, "highest_NQR_line_MHz": 0.255}, "Sn": {"Vzz_1e21_V_per_m2": 1.21, "asymmetry": 0.64}, "Br1": {"Vzz_1e21_V_per_m2": 17.6, "asymmetry": 0.08, "Vzz_axis": "at 18° to its shortest bond (to Mg)", "isotope": "79Br", "quadrupole_coupling_size_MHz": 131, "highest_NQR_line_MHz": 65.6}, "Br2": {"Vzz_1e21_V_per_m2": 18.1, "asymmetry": 0.08, "Vzz_axis": "at 22° to its shortest bond (to Mg)", "isotope": "79Br", "quadrupole_coupling_size_MHz": 135, "highest_NQR_line_MHz": 67.5}, "Br3": {"Vzz_1e21_V_per_m2": 18.2, "asymmetry": 0.33, "Vzz_axis": "at 19° to its shortest bond (to Mg)", "isotope": "79Br", "quadrupole_coupling_size_MHz": 136, "highest_NQR_line_MHz": 69.1}}}, "ground_state": {"method": "r²SCAN+rVV10", "program": "dft", "energy_above_hull_meV_per_atom": 27, "magnetic_order": "none"}, "notes_on_the_results": {"notes": ["By Löwdin's projections, Br1's p orbital along the axis of Vzz holds 1.77 electrons, and the two across it 1.93 each on average; Br2's p orbital along the axis of Vzz holds 1.76 electrons, and the two across it 1.93 each on average; Br3's p orbital along the axis of Vzz holds 1.76 electrons, and the two across it 1.93 each on average. These counts move charge from anions to cations, so they compare only between sites with like neighbours, and to about 0.03 electron. In our tests an imbalance of under 0.2 electron followed the gradient poorly.", "Where the asymmetry is near 1, Vzz's sign and axis say little."]}, "run_times": {"this_property": ["r²SCAN+rVV10 single point with electric field gradients (20 atoms, 72 k-points): 13 s on 16 vCPUs (Intel Xeon).", "r²SCAN+rVV10 single point (20 atoms, 72 k-points): 45 s on 16 vCPUs (Intel Xeon).", "Together these used 15 vCPU-minutes."]}}